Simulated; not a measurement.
{"formula": "Sr11Mg2Si10", "space_group": "C2/m", "property": "surface energy and work function", "of": {"face": "(0 0 1)", "terminations": ["half a plane of Sr, with Mg at 0.30 Å beneath it as cut", "half a plane of Sr, with Sr at 1.28 Å and Si at 1.82 Å beneath it as cut"]}, "method": {"name": "r²SCAN on a slab", "program": "dft", "known_error": "In our r²SCAN tests on four faces of Fe and Ni, work functions were 0.25 to 1.0 eV too low, and Fe's mean surface energy matched measurement; other magnets' are untested."}, "notes": ["The slab was started in the crystal's magnetic order, and no other was tried at the face.", "The surface stress is rough: in our test on one face of a metal, it went from 0.8 to 1.9 N/m with the mesh and the thickness.", "The cut leaves half of one plane on each side, and a face that ends in a whole plane can have very different values.", "The cut breaks 14.9 Sr–Si (3.18 to 3.46 Å), 9.6 Sr–Mg (3.44 to 3.70 Å), 9.6 Sr–Sr (3.75 to 4.16 Å) and 2.1 Mg–Si (2.93 Å) bonds per nm², for the two new faces together.", "The slab's two sides differ, so its energy and stress are their means, and any pair of numbers is in the order of the terminations.", "The slab is bare and stoichiometric. A learned potential (PET-OMat) chose its cut and starting positions, from which r²SCAN relaxed it, with its middle held. A reconstruction may have been missed, and no other thickness was tried."], "caution": "The crystal's structure or ground state is in some doubt; see the notes after the results.", "values": {"mean_surface_energy_J_per_m2": 0.85, "work_function_eV": [3.03, 2.16], "mean_tensile_surface_stress_averaged_over_directions_N_per_m": 0.3, "outer_atoms_move_out_from_slab_middle_A": [{"Sr": -0.16}, {"Sr": -0.24}]}, "structure": {"cell": {"a": 19.695, "b": 4.759, "c": 14.872, "beta": 112.09}, "sites": [["Sr", "2a", 0, 0, 0], ["Sr", "4i", 0.0717, 0, 0.4424], ["Sr", "4i", 0.1441, 0, 0.7162], ["Sr", "4i", 0.294, 0, 0.6223], ["Sr", "4i", 0.3425, 0, 0.8955], ["Sr", "4i", 0.4828, 0, 0.1971], ["Mg", "4i", 0.2801, 0, 0.0828], ["Si", "4i", 0.1113, 0, 0.2366], ["Si", "4i", 0.1433, 0, 0.9297], ["Si", "4i", 0.2398, 0, 0.2532], ["Si", "4i", 0.3307, 0, 0.4205], ["Si", "4i", 0.4544, 0, 0.4163]], "relaxed_in": "r²SCAN", "starting_structure": "a calculated one from the Materials Project", "slab": {"atoms": 46, "thickness_A": 13.8, "surface_cell": {"a": 9.52, "b": 10.13, "gamma": 103.6}}}, "ground_state": {"method": "r²SCAN", "program": "dft", "energy_above_hull_meV_per_atom": 6, "magnetic_order": "ferromagnetic", "kind_of_order_is_decided_in_this_method": false}, "notes_on_the_results": {"notes": ["Another cut of this face gives 0.88 J/m², as the mean of its two sides.", "Another cut of this face gives 0.86 J/m².", "The remaining notes are on the crystal's structure and ground state.", "The magnetic order is undecided, since no order with opposed spins was tried. DFT often gives a metal weak moments that the real one lacks, so this one's may not be real."]}, "run_times": {"this_property": ["The learned potential PET-OMat, first guess at the structure, which DFT may not use (23 atoms): 9 s on 4 vCPUs (AMD EPYC).", "The learned potential PET-OMat, screening and relaxations of candidate slabs, 5 runs: from 9 s (at most 96 atoms) to 7.3 min (at most 96 atoms, 15 faces) on 16 vCPUs, summing to 11 min.", "r²SCAN relaxation in a fixed cell, 2 runs (92 atoms, 8 k-points, spin-polarised, cell with vacuum): 14 min (8 steps) and 18 min (6 steps) on 32 vCPUs (Intel Xeon).", "r²SCAN relaxation in a fixed cell, 4 runs (spin-polarised, cell with vacuum): from 2.0 min (23 atoms, 32 k-points, 5 steps) to 6.5 min (46 atoms, 16 k-points, 5 steps) on 16 vCPUs, summing to 17 min.", "r²SCAN single point, 2 runs (92 atoms, 24 k-points, spin-polarised, cell with vacuum): 7.6 to 10 min each on 32 vCPUs.", "r²SCAN single point, 9 runs (spin-polarised): from 1.8 min (46 atoms, 36 k-points, cell with vacuum) to 18 min (23 atoms, 552 k-points) on 16 vCPUs, summing to 42 min.", "Together these used 46 vCPU-hours.", "These runs were for 6 cuts of its faces together."]}}